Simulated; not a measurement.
{"formula": "BiPO4", "space_group": "P2_1/c", "property": "Seebeck coefficient against doping and temperature", "of": {"carriers": "electrons"}, "method": {"name": "Boltzmann equation at a constant relaxation time, on HSE06's bands with spin–orbit coupling, as our own script fitted them to its levels and r²SCAN's", "program": "The DFT code and BoltzTraP2 26.3.1", "known_error": "In our only tests with gaps over 1 eV in r²SCAN, on three oxides and TiCoSb, whose gaps reach 2.2 eV, it fell short of all 14 measured coefficients, typically by a third."}, "notes": ["BoltzTraP2 interpolated the bands from 232 k-points that symmetry leaves distinct, and misses further points near the edges by about 2 meV.", "Each mass is that of one parabolic band with as many electrons and the same conductivity or Seebeck coefficient.", "The values without an axis are for grains of all orientations side by side. In so low a symmetry the axes are the conductivity's principal ones, which are found anew at each doping and temperature.", "While one sign of carrier conducts, the coefficient depends on how the relaxation time changes with energy, and not on its length. The second set of values has scattering in proportion to the density of states, which in doped crystals missed measurements by more, nearly always falling short, and sometimes had the wrong sign.", "The highest power factor is sought among the dopings of 10¹⁷ to 10²¹ per cm³ that give the coefficient the carriers' own sign, and leave the Fermi level within 0.5 eV of the gap.", "Doping only moves the Fermi level in the static crystal's bands, which is crude at 10²¹ per cm³. Phonon drag and polarons are left out, and whether the crystal can be so doped or so heated isn't calculated.", "The remaining notes are on the crystal's structure and ground state.", "With spin–orbit coupling a gap in r²SCAN is usually too narrow, so it needn't be nearer the real one than the gap without."], "values": {"net_doping_per_cm3": [1e+18, 1e+19, 1e+20, 1e+21], "seebeck_coefficient_microvolt_per_K": {"300 K": [-586, -389, -201, -68], "600 K": [-686, -488, -293, -119], "900 K": [-739, -541, -344, -156]}, "seebeck_coefficient_with_scattering_by_density_of_states_microvolt_per_K": {"300 K": [-524, -327, -140, 0], "600 K": [-616, -418, -222, -49], "900 K": [-673, -475, -278, -93]}, "seebeck_coefficient_by_axis_microvolt_per_K": {"best conducting": {"300 K": [-596, -399, -211, -74], "600 K": [-693, -495, -300, -121], "900 K": [-741, -543, -345, -155]}, "second": {"300 K": [-569, -372, -184, -57], "600 K": [-673, -475, -281, -114], "900 K": [-734, -536, -340, -158]}, "third": {"300 K": [-579, -381, -191, -57], "600 K": [-677, -479, -284, -116], "900 K": [-738, -540, -343, -161]}}, "conductivity_over_relaxation_time_1e18_per_ohm_m_s": {"300 K": [0.02, 0.19, 1.8, 12], "600 K": [0.013, 0.13, 1.3, 9.5], "900 K": [0.0093, 0.093, 0.91, 7.4]}, "conductivity_over_relaxation_time_by_axis_1e18_per_ohm_m_s": {"best conducting": {"300 K": [0.033, 0.33, 3.2, 24], "600 K": [0.024, 0.24, 2.4, 18], "900 K": [0.017, 0.17, 1.7, 14]}, "second": {"300 K": [0.015, 0.15, 1.3, 7.3], "600 K": [0.0087, 0.087, 0.82, 5.7], "900 K": [0.0058, 0.058, 0.56, 4.5]}, "third": {"300 K": [0.011, 0.11, 0.99, 5.6], "600 K": [0.0067, 0.067, 0.64, 4.4], "900 K": [0.0046, 0.046, 0.45, 3.5]}}, "fermi_level_above_the_conduction_band_bottom_eV": {"300 K": [-0.12, -0.06, 0.01, 0.13], "600 K": [-0.3, -0.18, -0.06, 0.1], "900 K": [-0.51, -0.33, -0.15, 0.05]}, "conductivity_mass_in_electron_masses": {"300 K": [1.4, 1.4, 1.5, 2.3], "600 K": [2.1, 2.1, 2.2, 3.0], "900 K": [3.0, 3.0, 3.1, 3.8]}, "seebeck_mass_in_electron_masses": {"300 K": [2.1, 2.1, 2.1, 2.3], "600 K": [2.2, 2.2, 2.2, 2.2], "900 K": [2.2, 2.2, 2.2, 2.2]}, "highest_power_factor_over_relaxation_time_1e10_W_per_m_K2_s": {"300 K": 8.1, "600 K": 15, "900 K": 19}, "doping_at_that_power_factor_per_cm3": {"300 K": 2e+20, "600 K": 5e+20, "900 K": 7e+20}, "seebeck_coefficient_at_that_power_factor_microvolt_per_K": {"300 K": -145, "600 K": -173, "900 K": -186}, "gap_of_these_bands_eV": 4.62}, "structure": {"cell": {"a": 6.486, "b": 6.966, "c": 8.172, "beta": 126.43}, "sites": [["Bi", "4e", 0.1979, 0.1429, 0.2858], ["P", "4e", 0.315, 0.6623, 0.2018], ["O", "4e", 0.1418, 0.6577, 0.6233], ["O", "4e", 0.1814, 0.5067, 0.2393], ["O", "4e", 0.3542, 0.6014, 0.0376], ["O", "4e", 0.4072, 0.2042, 0.1155]], "relaxed_in": "r²SCAN", "starting_structure": "a calculated one from the Materials Project"}, "ground_state": {"method": "r²SCAN", "program": "dft", "energy_above_hull_meV_per_atom": 0, "magnetic_order": "none"}, "notes_on_the_results": {"notes": ["The bands are r²SCAN's, corrected by a fit to HSE06's own levels at 48 k-points. Near the edges the fit misses a point that is left out of it by about 10 meV, on average.", "The bands have a gap of 4.62 eV, against a gap of 3.74 eV in r²SCAN with spin–orbit coupling.", "Within 0.3 eV of their bottom, the conduction bands have minima at a point near k = (0.5, 0.35, 0) (2 valleys) and at the zone-boundary point k = (0.5, 0, 0) (one valley, 0.27 eV higher). Here k is in the reciprocal axes of the conventional cell. Valleys with a barrier of under 15 meV between them count as one.", "The remaining notes are on the crystal's structure and ground state.", "Without spin–orbit coupling, a wide gap in r²SCAN of an oxide of Bi is typically within about 10% of the measured edge of absorption."]}, "run_times": {"this_property": ["r²SCAN+SOC single point with band energies, 6 runs (24 atoms, 36 k-points): from 26 s (bands at 6 k-points) to 99 s (bands at 83 k-points) on 16 vCPUs (Intel Xeon), summing to 5.4 min.", "Gaussian-process model of a hybrid's correction to the bands, 4 runs: 2 to 3 s each on 4 vCPUs (AMD EPYC), summing to 9 s.", "HSE06+SOC single point with band energies, 4 runs (24 atoms, 12 k-points, light settings): from 87 s (bands at 9 k-points) to 1.9 min (bands at 12 k-points) on 32 vCPUs (Intel Xeon), summing to 7.0 min.", "BoltzTraP2, band interpolation and Boltzmann transport (24 atoms, 16 bands, 232 irreducible k-points): 5 s on 4 vCPUs (AMD EPYC).", "BoltzTraP2, band interpolation and search for valleys (24 atoms, 16 bands, 232 irreducible k-points): 2 s on 4 vCPUs (AMD EPYC).", "Together these used 5.2 vCPU-hours."]}}